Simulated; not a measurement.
{"material": "amorphous C₈₆Si₁₄ at 2.737 g/cm³", "family": "covalent amorphous films", "design": {"base": "C", "second": "Si", "second_percent": 14, "third": null, "third_percent": 0, "fourth": null, "fourth_percent": 0, "packing": 89}, "nominal_atomic_percent": {"C": 86.0, "Si": 14.0}, "method": "One cell of this glass, which learned potentials quenched from the melt and DFT then relaxed. One cell's values scatter about the glass's. Springs hindered gas molecules from forming while it was hot, and where there is Si they also hinder any O from bonding to C or H. The density is an input. So fast a quench leaves far more dangling bonds than a real film has, and the composition may really crystallise or unmix. VASP then calculated the cells in r²SCAN+rVV10 at one k-point, without spin. A cell counts as relaxed if no force is over 0.15 eV/Å. A learned potential proposes how the ions follow a strain or a field, and directions in which it slides are pinned. That can leave one cell's modulus a fifth too high. The moduli are Voigt's averages, an upper bound. Neighbours are counted within 0.4 Å of the sum of their covalent radii but not across four-membered rings, and their means are over the atoms other than hydrogen. The mean bond length averages each kind of bond's median, and leaves out bonds to hydrogen. The formation energy is from the elements' crystals and molecules, whose runs had their own cutoff and k-meshes, with no correction. The electrons' responses are plain r²SCAN's. The spectrum is of independent electrons on a finer mesh, with the empty bands raised by HSE06's shift. The index is at 633 nm, from ε∞ in a finite field, with that spectrum's dispersion. A defect's absorption can pull a cell's index below √ε∞.", "check_against_measurements": {"summary": "Against measurements on deposited films, at their measured densities, this method's mean error, and its root-mean-square error in a change, were: Young's modulus 15% high and 31% (9 cases, and 4 with no value); index 31% high and 76% (10 cases, and 7 with no value); dielectric constant κ 4% low and 23% (13 cases, and 1 with no value). Over amorphous materials of all sorts, they were 1% high and 2% for 50 bond lengths, and 1% high and 13% for 53 coordination numbers. The index did no better than predicting no change. No formation energy or thermal conductivity was compared.", "properties": {"Young's modulus": {"bar": "missed, with an error in a change of 31%, against a bar of 22% and 143% for predicting no change", "least_change_taken_as_resolved": "37%"}, "dielectric constant κ": {"bar": "missed, with an error in a change of 23%, against a bar of 15% and 40% for predicting no change", "least_change_taken_as_resolved": "27%"}, "mean bond length": {"bar": "missed, with an error in a change of 2.7% among films, against a bar of 2% and 22% for predicting no change", "least_change_taken_as_resolved": "4%"}, "mean coordination number": {"bar": "missed, with an error in a change of 13% (15% among films), against a bar of 10% and 69% for predicting no change", "least_change_taken_as_resolved": "17%"}}, "failed": {"refractive index": "an error in a change of 76%, against a bar of 3.5% and 18% for predicting no change"}}, "atoms_in_the_cell": {"C": 86, "Si": 14}, "density_g_per_cm3": 2.737, "youngs_modulus_gpa": 289.198, "mean_coordination": 3.4, "mean_bond_length_angstrom": 1.595, "formation_energy_ev_per_atom": 0.542, "pressure_gpa": 11.775, "bulk_modulus_gpa": 216.213, "shear_modulus_gpa": 113.227, "hse06_gap_between_levels_at_gamma_ev": 0.288, "failures": ["It gave no response to a field. The electrons didn't reach self-consistency."], "structure_from_the_learned_potential": {"cubic_cell_side_angstrom": 9.529, "positions_angstrom": {"C": [[2.425, 7.236, 0.022], [1.021, 7.914, 3.703], [2.512, 1.163, 0.966], [9.128, 9.275, 6.536], [7.827, 0.755, 2.729], [2.113, 0.015, 0.122], [5.282, 3.705, 0.765], [3.796, 1.649, 0.468], [4.449, 8.514, 2.048], [8.142, 1.574, 5.592], [8.649, 1.399, 1.746], [2.136, 0.609, 5.91], [4.782, 2.547, 4.191], [2.406, 0.387, 2.299], [4.347, 8.691, 6.531], [8.627, 2.045, 8.857], [4.564, 3.252, 2.999], [6.856, 4.037, 2.793], [0.625, 8.366, 6.996], [8.019, 1.666, 0.603], [9.342, 0.948, 5.799], [3.099, 5.971, 0.081], [1.07, 1.349, 5.36], [2.011, 5.74, 6.655], [3.724, 6.076, 2.342], [3.952, 3.145, 0.324], [1.271, 2.07, 0.85], [7.746, 8.081, 3.745], [2.945, 6.672, 6.116], [3.288, 5.309, 1.262], [8.315, 6.821, 4.036], [4.354, 8.765, 0.436], [7.124, 0.742, 6.242], [1.951, 8.882, 6.567], [3.119, 8.779, 2.684], [8.274, 7.159, 0.413], [5.748, 9.094, 2.601], [1.009, 7.223, 9.445], [5.916, 2.023, 4.706], [1.525, 3.598, 0.881], [1.098, 0.513, 2.663], [3.63, 6.474, 4.864], [2.911, 6.34, 3.542], [0.47, 1.613, 2.009], [3.414, 1.11, 5.594], [5.69, 6.833, 6.064], [1.267, 2.472, 4.48], [3.629, 3.434, 8.292], [5.65, 6.909, 3.511], [5.417, 7.828, 9.467], [5.426, 7.822, 6.923], [8.498, 9.204, 3.395], [9.495, 5.493, 1.631], [5.953, 1.047, 9.169], [4.852, 6.994, 2.178], [4.564, 0.451, 6.044], [1.15, 4.088, 9.023], [0.353, 8.325, 8.627], [5.577, 3.714, 2.141], [4.629, 0.689, 0.053], [0.061, 6.552, 0.715], [7.449, 4.417, 9.492], [4.921, 6.807, 4.797], [6.173, 4.035, 9.254], [6.091, 8.01, 8.208], [0.251, 6.774, 4.264], [2.553, 2.652, 3.86], [0.888, 0.096, 9.118], [8.429, 8.067, 8.908], [7.81, 9.126, 6.853], [5.817, 1.013, 5.673], [0.766, 4.376, 2.085], [2.976, 8.463, 0.059], [3.559, 2.145, 4.686], [0.567, 1.527, 8.986], [6.717, 1.129, 0.753], [6.378, 8.161, 3.433], [7.15, 6.617, 1.055], [2.943, 3.825, 1.326], [0.366, 9.087, 3.339], [2.366, 7.771, 3.331], [6.563, 0.555, 2.075], [3.196, 3.276, 2.72], [7.42, 8.349, 8.011], [5.826, 7.026, 0.963], [3.088, 8.068, 6.551]], "Si": [[7.787, 5.036, 1.618], [8.918, 3.934, 8.568], [1.363, 5.303, 3.707], [6.415, 5.111, 6.147], [7.565, 2.482, 4.066], [0.363, 6.595, 6.296], [8.65, 4.683, 6.477], [1.327, 4.072, 5.727], [6.891, 5.517, 3.975], [1.828, 2.715, 7.808], [6.947, 1.819, 7.797], [0.059, 3.04, 3.24], [2.521, 4.995, 8.246], [5.412, 3.587, 7.594]]}}, "structure_relaxed_by_dft": {"cubic_cell_side_angstrom": 9.529, "positions_angstrom": {"C": [[2.449, 7.224, 9.479], [1.021, 7.903, 3.719], [2.515, 1.157, 0.969], [9.128, 9.267, 6.531], [7.855, 0.644, 2.65], [2.113, 0.016, 0.113], [5.284, 3.732, 0.774], [3.803, 1.659, 0.477], [4.446, 8.518, 2.042], [8.148, 1.574, 5.611], [8.649, 1.409, 1.758], [2.129, 0.574, 5.861], [4.774, 2.576, 4.212], [2.409, 0.385, 2.296], [4.338, 8.718, 6.588], [8.627, 2.055, 8.849], [4.56, 3.277, 3.016], [6.847, 4.058, 2.841], [0.621, 8.35, 6.993], [8.016, 1.696, 0.615], [9.347, 0.934, 5.815], [3.175, 5.985, 0.049], [1.064, 1.316, 5.317], [2.017, 5.734, 6.637], [3.736, 6.075, 2.328], [3.941, 3.157, 0.333], [1.272, 2.064, 0.838], [7.73, 8.071, 3.775], [2.955, 6.679, 6.131], [3.289, 5.321, 1.253], [8.307, 6.808, 4.079], [4.348, 8.772, 0.448], [7.123, 0.736, 6.243], [1.94, 8.857, 6.543], [3.111, 8.771, 2.682], [8.313, 7.136, 0.4], [5.735, 9.104, 2.619], [1.039, 7.183, 9.372], [5.917, 2.108, 4.785], [1.503, 3.599, 0.886], [1.093, 0.493, 2.658], [3.616, 6.517, 4.865], [2.907, 6.346, 3.538], [0.478, 1.61, 2.01], [3.41, 1.073, 5.551], [5.671, 6.854, 6.081], [1.253, 2.434, 4.433], [3.628, 3.412, 8.286], [5.634, 6.91, 3.52], [5.413, 7.845, 9.481], [5.412, 7.845, 6.949], [8.488, 9.186, 3.399], [9.511, 5.494, 1.635], [5.966, 1.029, 9.171], [4.858, 7.01, 2.176], [4.567, 0.462, 6.065], [1.123, 4.101, 9.007], [0.373, 8.298, 8.589], [5.575, 3.748, 2.157], [4.634, 0.698, 0.057], [0.096, 6.528, 0.694], [7.452, 4.457, 9.501], [4.908, 6.843, 4.804], [6.148, 4.082, 9.259], [6.095, 7.999, 8.211], [0.253, 6.759, 4.295], [2.54, 2.598, 3.809], [0.895, 0.097, 9.079], [8.457, 8.024, 8.881], [7.799, 9.109, 6.843], [5.815, 1.04, 5.696], [0.715, 4.323, 2.051], [2.974, 8.473, 0.028], [3.553, 2.1, 4.645], [0.57, 1.526, 8.947], [6.715, 1.145, 0.764], [6.365, 8.171, 3.456], [7.167, 6.612, 1.046], [2.932, 3.838, 1.318], [0.373, 9.077, 3.354], [2.361, 7.758, 3.322], [6.558, 0.559, 2.087], [3.189, 3.28, 2.71], [7.435, 8.311, 7.992], [5.855, 7.044, 0.972], [3.096, 8.073, 6.615]], "Si": [[7.78, 5.037, 1.644], [8.887, 3.932, 8.542], [1.362, 5.286, 3.72], [6.376, 5.143, 6.154], [7.549, 2.809, 4.339], [0.341, 6.557, 6.257], [8.629, 4.546, 6.371], [1.351, 4.022, 5.712], [6.869, 5.546, 3.982], [1.819, 2.716, 7.813], [6.985, 1.811, 7.817], [0.001, 3.002, 3.222], [2.515, 5.0, 8.252], [5.427, 3.576, 7.616]]}}, "run_times": ["melt and quenches on learned NEPs in LAMMPS, and an anneal on PET-MAD-S 1.6, 6 runs (100 atoms): 5,514 to 5,701 s each on 4 vCPUs (AMD EPYC).", "r²SCAN+rVV10 relaxation in VASP, 4 runs (100 atoms): 278 to 450 s each on 16 vCPUs (AMD EPYC, Intel Xeon).", "r²SCAN response to a field in VASP, with no result: 3,180 s on 16 vCPUs (AMD EPYC).", "r²SCAN+rVV10 elastic constants in VASP, 4 runs (100 atoms): 402 to 985 s each on 16 vCPUs (AMD EPYC, Intel Xeon).", "HSE06 levels in VASP, 2 runs (100 atoms): 69 to 168 s each on 16 vCPUs (AMD EPYC, Intel Xeon).", "r²SCAN optical spectrum in VASP, 2 runs (100 atoms): 217 to 312 s each on 16 vCPUs (AMD EPYC).", "r²SCAN response to a field in VASP (100 atoms): 1,016 s on 16 vCPUs (Intel Xeon).", "r²SCAN+rVV10 force constants in VASP (100 atoms): 995 s on 16 vCPUs (AMD EPYC)."]}